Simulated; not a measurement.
{"property": "XPS core-level shifts at a defect", "host": "4H-SiC", "formula": "SiC", "space_group": "P6_3mc", "defect": "C on a site of Si next to an interstitial C", "symbol": "C_Si–C_i(+2)", "charge": 2, "series": ["Core-level shifts of the host's atoms around native defects in 4H-SiC"], "method": "Every value is calculated by DFT, and not measured, in the plane-wave PAW program VASP 6.6.1. The cell has 160 sites, on a lattice from r²SCAN in our DFT code, with one mean-value k-point, a cutoff of 410 eV and the PAW files C and Si_GW. The start is the lowest state of this charge in an earlier search of many sites, shapes and spins, in r²SCAN and HSE06. Its relaxation is in the meta-GGA r²SCAN, as a closed shell. That state's bonds, charges and core levels are used to choose at most three atoms, within 5.5 Å of the defect. On that structure, r²SCAN, the screened hybrid HSE06 and the GGA PBEsol give each one's binding energy as the difference of two total energies (ΔSCF), without and with a whole core hole. Its electron leaves the cell, the valence electrons relax, and the atoms and the other core electrons are held. The hole has no spin, and there is no spin–orbit coupling. Such an energy holds a constant of the PAW file, so only its shift is given, from a reference in the same supercell. Our own code aligns each cell with the perfect one by its far atoms' core levels, and takes out the potential of a charged defect's images, as Kumagai and Oba's point charges (Phys. Rev. B 89, 195205) in the crystal's calculated static permittivity. Bader charges are from critic2, with the smooth valence density summed in the whole density's basins, so they can differ from all-electron ones. The warm-ups start from neutral atoms' density, which in a charged cell draws a harmless warning from VASP's mixer (BRMIX).", "definitions": "A positive shift is to a higher binding energy. It's that between two peaks of one sample, with one Fermi level, in the limit of few defects. A defect that moves the Fermi level also moves all the peaks together, which isn't counted. A charged defect's own potential is counted, with no screening by free carriers or by a nearby defect of the other sign. The initial-state part is from the Kohn–Sham core level in the ground state, and the screening part is the rest, which is negative where the electrons screen the hole better than at the reference. The final state is the one that an SCF with a closed shell reached, and there are no satellites, widths or intensities. Few atoms lie beside a dilute defect, so a shift doesn't show that its peak could be seen. A small v is a vacancy.", "lab_check": "This method missed its lab check, whose mark was a mean miss of 25%. On 36 shifts of a host's atom with one or two known bonds changed, r²SCAN's mean miss was 0.63 eV, or 56% of the measured shifts' mean size (59% in HSE06 and 52% in PBEsol). Of the 34 that were measured at 0.3 eV or more, it gave 33 the right sign and 1 almost no shift, but it gave the smaller shift of Si–H in silicon the wrong sign. All are lines of O, C, Si, Ge or As, so no metal's line was checked, and none was measured at a lone defect in a bulk crystal. They are of the same bond at a surface, at an interface or in a film, where its strain, screening and charge differ. Our shift was too large in 13 of the 14 where our defect was charged (mostly O–H), and too small in 15 of the 22 where it was neutral. On 6 shifts between two forms of a guest, mostly in heavily doped or implanted samples, r²SCAN's mean miss was 2.55 eV (89%), with every sign right. Most of that miss is from two shifts in SiO₂ between forms of opposite charge, which it made about 2.5 times too large.", "known_error": "In our tests in r²SCAN, a cell about twice as large moved 35 shifts at 16 charged defects by a mean 0.02 eV (1.5% of their mean size) and at most 0.08, and 12 shifts at 6 neutral ones by a mean 0.04 eV (6%) and at most 0.15, at a deep defect in silicon. A cutoff of 600 eV with harder PAW files for the light elements moved 20 shifts by a mean 0.01 eV (0.7%). Like atoms' core levels in the perfect cells differ by up to 0.04 eV, and mostly by under 0.01, so a shift of under 0.1 eV means little. Searching 61 defects again, with three times the random moves, found a lower state at 7 of their 183 stable charges (4%).", "notes": ["In our tests on a few gas molecules, the frozen core of this PAW file for Si made Si 2p shifts about 10% larger than all-electron ΔSCF's in PySCF with bonds to F or Cl, and about 20% with bonds to O."], "lines": [{"line": "C 1s", "atom": "C2", "which": "part of the defect itself, on no site of C's own or sharing one", "neighbours_in_r²SCAN": "3 C at 1.40 to 1.46 Å", "Bader_charge_in_r²SCAN_e": -0.08, "against": "the mean line of C's sites in the perfect crystal", "no_value": {"r²SCAN": "With the core hole, the far atoms feel about half of the usual charge or less, by a rough test of ours. So unless a filled defect level is only polarised, the valence band may have given the defect much of an electron, leaving a hole spread over the cell, whose energy this cell can't give."}}, {"line": "Si 2p", "atom": "Si18", "which": "of the Si at and around the defect, the one with the largest initial-state shift, which is on or near a site of its own, 3.1 Å from the nearest part of the defect", "neighbours_in_r²SCAN": "4 C at 1.87 to 2.03 Å", "Bader_charge_in_r²SCAN_e": 2.67, "against": "the line of Si on the same kind of site in the perfect crystal", "shift_eV": {"r²SCAN": 1.02, "HSE06": 1.06, "PBEsol": 1.0}, "shift_from_the_mean_line_of_all_its_sites_eV": {"r²SCAN": 1.01, "HSE06": 1.04, "PBEsol": 0.98}, "agreement_between_methods": "The three methods agree on the sign. They span 0.06 eV, or 6% of their mean size.", "parts_in_r²SCAN_eV": {"initial_state": 1.08, "screening": -0.06}, "alignment_and_images_included_in_r²SCAN_eV": 0.62, "reference_sites_in_r²SCAN": [{"is_this_atom's": true, "share": 0.5, "neighbours": "4 C at 1.88 to 1.89 Å", "Bader_charge_e": 2.74, "shift_from_the_mean_eV": -0.02}, {"share": 0.5, "neighbours": "4 C at 1.89 to 1.90 Å", "Bader_charge_e": 2.73, "shift_from_the_mean_eV": 0.02}]}], "structure_in_r²SCAN": {"shape": "One C lies 0.71 Å from a 4-fold site of Si, with 3 C at 1.40 to 1.47 Å. One C lies 0.69 Å from a 4-fold site of Si, with 3 C at 1.40 to 1.46 Å. Those two atoms are 1.40 Å apart. The site of Si that holds C and C is of kind 1 of 2, which has 4 C at 1.88 to 1.89 Å in the perfect crystal.", "largest_force_eV_per_Å": 0.01, "triplet_above_the_closed_shell_at_this_structure_and_k_point_eV": 1.68, "nearest_and_most_shifted_atoms": {"columns": "atom, x, y and z (Å from the defect's middle), Bader charge (e), and initial-state shift (eV; C 1s and Si 2p) from its own site in the perfect crystal, or for one of the defect's own atoms from its reference", "rows": ["C1 -0.501 0.291 0.395 -0.11 +4.22", "C2 0.501 -0.291 -0.395 -0.08 +4.27", "C3 0.161 -1.680 -0.697 -1.68 +2.12", "C4 1.537 0.697 -0.693 -1.68 +2.13", "C5 -1.538 0.889 -0.447 -1.68 +2.14", "C6 -0.164 0.099 1.812 -1.69 +2.15", "Si7 1.635 -2.708 -0.029 +2.74 +0.86", "Si8 -1.576 2.742 0.051 +2.74 +0.85", "Si9 3.169 -0.066 -0.028 +2.74 +0.86", "Si10 -3.168 -0.002 0.050 +2.74 +0.85", "Si11 -1.637 -0.888 2.552 +2.73 +0.86", "Si12 -0.050 1.865 2.555 +2.73 +0.85", "Si13 1.578 0.846 -2.625 +2.73 +0.87", "Si14 0.054 -1.792 -2.626 +2.73 +0.86", "C15 0.019 -0.013 -3.187 -2.73 +0.76", "C16 -3.135 0.012 1.910 -2.74 +0.62", "Si17 1.500 2.609 -0.004 +2.68 +1.08", "Si18 -1.517 -2.601 -0.004 +2.67 +1.08"]}, "primitive_cell_Å": ["3.0779 0.0000 0.0000", "-1.5390 2.6655 0.0000", "0.0000 0.0000 10.0772"], "supercell_matrix": [[0, 4, 0], [2, -1, -1], [-5, -2, 0]], "nearest_image_Å": 12.3}, "run_times": ["r²SCAN relaxation in VASP, with core levels and a triplet's single point (161 atoms): 502 s on 16 vCPUs (AMD EPYC).", "r²SCAN relaxation of the perfect cell in VASP, with core levels and Bader charges (160 atoms): 369 s on 16 vCPUs (AMD EPYC).", "r²SCAN single point in VASP, and its Bader charges in critic2, 2 runs (160 to 161 atoms): 181 to 228 s each on 16 vCPUs (AMD EPYC).", "r²SCAN single points without a core hole and with each, in VASP, from a semilocal warm-up, 3 runs (160 to 161 atoms): 379 to 752 s each on 16 vCPUs (AMD EPYC).", "HSE06 single point without a core hole, in VASP, from a semilocal warm-up, 2 runs (160 to 161 atoms): 615 to 651 s each on 16 vCPUs (AMD EPYC).", "HSE06 single point with a core hole, in VASP, from a semilocal warm-up, 3 runs (160 to 161 atoms): 397 to 685 s each on 16 vCPUs (AMD EPYC, Intel Xeon).", "PBEsol single points without a core hole and with each, in VASP, from a semilocal warm-up, 2 runs (160 to 161 atoms): 191 to 247 s each on 16 vCPUs (AMD EPYC).", "PBEsol single point without a core hole, in VASP, from a semilocal warm-up (160 atoms): 72 s on 16 vCPUs (AMD EPYC)."]}